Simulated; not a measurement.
{"title": "Co-reactant's ligand exchange, on amorphous SiO₂ with 4.1 OH per nm²: first SiHMe(OEt)₂ binds at O–H and loses OEt as EtOH; and in this step H₂O replaces the grafted group's OEt with OH, releasing EtOH", "sort": "co-reactant's ligand exchange", "process": "Steps of this sort occur in a co-reactant's half-cycle of atomic layer deposition. These molecules and this surface are one of many combinations that were calculated for comparison, and need not be a working process.", "equation": "O–SiHMe(OEt)* + H₂O → O–SiHMe(OH)* + EtOH", "notation": "A star marks what is bound to the surface. The atoms before a grafted atom count the surface's hydrogens that its ligands have taken, and it may be bonded to more. Me is methyl and OEt is ethoxo.", "surface": "amorphous SiO₂ with 4.1 OH per nm², carrying the product of O–H* + SiHMe(OEt)₂ → O–SiHMe(OEt)* + EtOH. Its Si atom is bonded to one O of the face's own", "molecules": ["SiHMe(OEt)₂, diethoxy(methyl)silane (DEMS)", "H₂O, water", "EtOH, ethanol"], "series": [{"series": "on several surfaces: first SiHMe(OEt)₂ binds at X–H and loses OEt as EtOH; and in this step H₂O replaces the grafted group's OEt with OH, releasing EtOH", "what_changes": "the surface", "here": "amorphous SiO₂ with 4.1 OH per nm²"}, {"series": "on amorphous SiO₂ with 4.1 OH per nm²: first a precursor of Si binds at O–H and loses OEt as EtOH; and in this step H₂O replaces the grafted group's OEt with OH, releasing EtOH", "what_changes": "the rest of the precursor", "here": "SiHMe(OEt)₂"}], "method": {"slab": "The slab was cut from a glass that the learned potential PET-MAD-S 1.6 quenched from the melt, and that r²SCAN+rVV10 relaxed to zero stress. Its lower part is held, and the cut bonds there are capped with H or OH. That potential chose which silanols to condense, and annealed the top, and r²SCAN+rVV10 then chose among several forms. This is one patch of 1.5 nm² of one glass, whose sites differ from each other and from other patches'. It has strained small rings, and hollows about 5 Å deep. For this record DFT relaxed all but the 34 held atoms of the slab's 114 (Si₃₀C₃H₂₀O₆₁), in a periodic cell of 12.05 by 12.04 Å at 91° (1.45 nm²) that is 25 Å high.", "dft": "Plane-wave PAW DFT in our DFT code, with a cutoff of 540 eV (around which the plane waves fade out), the Γ point alone, Gaussian smearing of 0.01 eV and a dipole correction. Each gas is one molecule in a box, at the same cutoff. Structures were converged on r²SCAN+rVV10's own forces, to 0.03 eV/Å unless a doubt says otherwise, by our optimiser, in which a learned potential only chooses the next point. Each energy is then a single point with a search for lower electronic states, magnetic ones included. The values in HSE06-D3(BJ), rev-vdW-DF2, RPBE and ωB97M-V are such single points on r²SCAN+rVV10's structures, and not those methods' own minima or saddles. RPBE has no dispersion term, so can put a state that dispersion binds, as it does a large adsorbed molecule, far too high.", "search": "Paths were searched with the potential PET-MAD (PET-MAD-S 1.6, learned from r²SCAN without spin), with D3(BJ) added. From 2 choices of reacting atoms it relaxed 221 poses with the bonds half made, tried to climb from 32 of them to saddles, and drove the bonds from 20 other starts, and found 52 paths, repeats included. The choices were of these sorts: at the grafted Si, with the molecule's hydrogen going straight to the OEt; at the grafted Si, with the molecule's proton passed on by an OH bonded to one Si. A second learned potential made 178 further searches for saddles and relaxed 200 poses of the adsorbed gas. 5 of the lowest paths were then tried in DFT. The record gives one that runs downhill from the gas if there is one, and otherwise the lowest, preferring those without side reactions. Each saddle has a negative curvature in DFT, and was followed down on both sides. A lower path, or another reaction altogether, may exist. Any barrier between the gas and the path's start wasn't searched for in DFT.", "clusters": "A value “on a cluster” is the slab's in ωB97M-V, plus the named method's less ωB97M-V's on C3H16O4Si2, which is cut from each structure around the reacting atoms, with H on its 4 cut bonds. A gas is its own cluster. Those runs are our DFT code's, all-electron and scalar-relativistic, with the functionals in x2c-TZVPPall with added diffuse functions, and with no counterpoise correction. CCSD(T) is on restricted Hartree–Fock orbitals, with a frozen core and frozen natural orbitals, in x2c-TZVPPall, and MP2 adds the step to x2c-QZVPPall with diffuse functions, without extrapolating. Whatever the cluster leaves out, such as most of a molecule's binding by dispersion, stays the hybrid's. As a test of the cut, the change from r²SCAN+rVV10 to ωB97M-V in the barrier differs by 0.01 eV between cluster and slab, or 1% of that value.", "zero_point_terms": "They are harmonic, from the vibrations of 17 atoms at and around the reacting bonds, with all the others held. Each is for r²SCAN+rVV10's own states, and needn't suit a method whose value is between others. None is given for a value whose free molecule isn't wholly among those atoms.", "warnings": "The optimiser's points go through the program's interface for dynamics, which can warn of a trajectory's energy whenever the search jumps to an unrelated structure. A real change of electronic state at a given structure shows against its single point, and is then listed as a doubt."}, "known_errors": ["This sort of step missed our check against measurements. Against 4 measured apparent activation energies, of silanes with silica's OH and of water with Al–CH₃, with zero-point terms added, r²SCAN+rVV10 was off by 0.27 eV on average (31% of their mean size), and too low in 2. On the same structures the error was 0.26 eV (30%) in HSE06-D3(BJ), 0.28 eV (33%) in rev-vdW-DF2, 0.48 eV (56%) in RPBE. Of 5 differences over 0.3 eV between those cases, r²SCAN+rVV10 had the right sign in 3, and was off by 0.45 eV (55%) on average. One reference was measured in supercritical CO₂, and one is our slope through two measured rates. No barrier of a metal precursor, or on a nitride, was checked. As a rough test of energies, one molecule's ligand exchanges in r²SCAN+rVV10 released this share of a whole cycle's measured heat, which includes the film's condensation: 72% for Al₂O₃.", "In 97 random steps of this kind, searched with one potential, a second search with twice the tries found a path more than 0.1 eV lower, or one with no barrier, in 16, where barriers averaged 0.9 eV. Three slower ones hadn't ended, and neither search can find a mechanism that wasn't among its routes.", "On our structures, mostly of non-metals, VASP's single points repeated 133 of r²SCAN+rVV10's barriers to 0.008 eV on average (1% of their mean size), and 159 reaction energies to 0.012 eV (1%). A finer k-mesh moved such values by under 0.01 eV on average (under 1%), and by 0.17 eV at most.", "Energies are electronic ones, extrapolated to no smearing, with no zero-point, thermal or entropy terms and no spin–orbit coupling. They hold for this slab and coverage, and the slab's size wasn't varied for this case."], "reacting_bonds": {"site_and_mechanism": "at the grafted Si, with the molecule's proton passed on by an OH bonded to one Si", "bonds_to_form": ["Si101–O115", "H116–O99", "H100–O109"], "bonds_to_break": ["O115–H116", "O99–H100", "Si101–O109"]}, "outcome": "One saddle was found on the path.", "values": [{"quantity": "barrier", "definition": "The energy of the saddle less that of the adsorbed complex. The path itself starts 0.11 eV above the latter, and no barrier between those two was calculated.", "eV": {"r²SCAN+rVV10": 0.92, "CCSD(T) on a cluster": 1.09, "HSE06-D3(BJ)": 0.99, "rev-vdW-DF2": 0.95, "RPBE": 1.26, "ωB97M-V": 1.06}, "agreement": "The slab's 4 methods with dispersion span 0.14 eV, or 15% of r²SCAN+rVV10's value.", "zero_point_term_to_add_eV": {"r²SCAN+rVV10": -0.06}}, {"quantity": "saddle's energy from the gas", "definition": "The energy of the saddle less that of the reactants apart. It's negative where the saddle lies below the gas's level.", "eV": {"r²SCAN+rVV10": 0.43, "CCSD(T) on a cluster": 0.66, "HSE06-D3(BJ)": 0.52, "rev-vdW-DF2": 0.5, "RPBE": 1.06, "ωB97M-V": 0.62}, "agreement": "The slab's 4 methods with dispersion agree on the sign, and span 0.19 eV, or 44% of r²SCAN+rVV10's value. RPBE, without dispersion, has the same sign as r²SCAN+rVV10.", "zero_point_term_to_add_eV": {"r²SCAN+rVV10": 0.04}}, {"quantity": "reverse barrier", "definition": "The energy of the saddle less that of the path's end.", "eV": {"r²SCAN+rVV10": 0.63, "CCSD(T) on a cluster": 0.8, "HSE06-D3(BJ)": 0.75, "rev-vdW-DF2": 0.65, "RPBE": 1.02, "ωB97M-V": 0.77}, "agreement": "The slab's 4 methods with dispersion span 0.14 eV, or 22% of r²SCAN+rVV10's value.", "zero_point_term_to_add_eV": {"r²SCAN+rVV10": -0.08}}, {"quantity": "adsorption energy", "definition": "The energy of the adsorbed complex less that of the reactants apart. It's negative where the gas binds, before it reacts. Only places near the reacting sites were searched.", "eV": {"r²SCAN+rVV10": -0.5, "CCSD(T) on a cluster": -0.42, "HSE06-D3(BJ)": -0.47, "rev-vdW-DF2": -0.45, "RPBE": -0.2, "ωB97M-V": -0.44}, "agreement": "The slab's 4 methods with dispersion agree on the sign, and span 0.06 eV, or 12% of r²SCAN+rVV10's value. RPBE, without dispersion, has the same sign as r²SCAN+rVV10.", "zero_point_term_to_add_eV": {"r²SCAN+rVV10": 0.09}}, {"quantity": "reaction energy", "definition": "The energy of the products apart less that of the reactants apart. It's negative where the step releases energy. The surface after was relaxed from this path's end, and may not be in its lowest form.", "eV": {"r²SCAN+rVV10": 0.25, "CCSD(T) on a cluster": 0.32, "HSE06-D3(BJ)": 0.28, "rev-vdW-DF2": 0.27, "RPBE": -0.14, "ωB97M-V": 0.31}, "agreement": "The slab's 4 methods with dispersion agree on the sign, and span 0.06 eV, or 24% of r²SCAN+rVV10's value. RPBE, without dispersion, has the opposite sign to r²SCAN+rVV10."}, {"quantity": "reaction energy to the lowest product found", "definition": "The same equation's energy, to the lowest product of a separate search over sites and conformers, which a learned potential proposed and DFT relaxed. No path to that product was calculated. This case's series take this value. Its route or site, before it relaxed: at the grafted Si, with the molecule's proton passed on by an OH bonded to one Si. In it O99 is bonded to H116 and Si79; Si101 is bonded to H102, O92, O115 and C103; O115 is bonded to H117 and Si101; H116 is bonded to O99.", "eV": {"r²SCAN+rVV10": 0.2, "HSE06-D3(BJ)": 0.22, "rev-vdW-DF2": 0.21, "RPBE": -0.11, "ωB97M-V": 0.23}, "agreement": "The slab's 4 methods with dispersion agree on the sign, and span 0.03 eV, or 15% of r²SCAN+rVV10's value. RPBE, without dispersion, has the opposite sign to r²SCAN+rVV10."}, {"quantity": "reaction energy before anything leaves", "definition": "The energy of the path's end less that of the reactants apart.", "eV": {"r²SCAN+rVV10": -0.2, "CCSD(T) on a cluster": -0.13, "HSE06-D3(BJ)": -0.23, "rev-vdW-DF2": -0.15, "RPBE": 0.04, "ωB97M-V": -0.16}, "agreement": "The slab's 4 methods with dispersion agree on the sign, and span 0.08 eV, or 40% of r²SCAN+rVV10's value. RPBE, without dispersion, has the opposite sign to r²SCAN+rVV10.", "zero_point_term_to_add_eV": {"r²SCAN+rVV10": 0.11}}, {"quantity": "desorption energy of what leaves", "definition": "The energy of the products apart less that of the path's end. It includes the surface's relaxation afterwards, and no barrier to it was searched for.", "eV": {"r²SCAN+rVV10": 0.45, "CCSD(T) on a cluster": 0.45, "HSE06-D3(BJ)": 0.51, "rev-vdW-DF2": 0.42, "RPBE": -0.17, "ωB97M-V": 0.47}, "agreement": "The slab's 4 methods with dispersion agree on the sign, and span 0.09 eV, or 20% of r²SCAN+rVV10's value. RPBE, without dispersion, has the opposite sign to r²SCAN+rVV10."}], "rate_constants": {"about": "log₁₀ of rates in s⁻¹ over one saddle at one site, by harmonic transition-state theory. Each takes its method's energies, and r²SCAN+rVV10's quantum vibrations of the atoms that the zero-point terms cover, with those under 50 cm⁻¹ raised to that. The spread is that of the methods with dispersion. It isn't the whole error, since tunnelling, other paths, anharmonic motion and the other atoms' entropy are left out. None is given where a barrier is too low for the theory, or from a molecule that the method binds by under 3kT. They haven't been checked against measurements, and aren't rates of growth or etching.", "tables": [{"of": "From the gas over the saddle. It's for a free site and an ideal gas at 1 Torr, and holds while adsorbed molecules mostly desorb again. None is given where they would mostly fill the site.", "rates": [{"celsius": 100, "log10_per_second": {"r²SCAN+rVV10": -4.4, "CCSD(T) on a cluster": -7.6, "HSE06-D3(BJ)": -5.6, "rev-vdW-DF2": -5.3, "RPBE": -12.9, "ωB97M-V": -6.9}, "spread_in_decades": 3.2}, {"celsius": 200, "log10_per_second": {"r²SCAN+rVV10": -3.2, "CCSD(T) on a cluster": -5.7, "HSE06-D3(BJ)": -4.2, "rev-vdW-DF2": -4.0, "RPBE": -9.9, "ωB97M-V": -5.2}, "spread_in_decades": 2.5}, {"celsius": 300, "log10_per_second": {"r²SCAN+rVV10": -2.5, "CCSD(T) on a cluster": -4.6, "HSE06-D3(BJ)": -3.3, "rev-vdW-DF2": -3.1, "RPBE": -8.0, "ωB97M-V": -4.1}, "spread_in_decades": 2.1}, {"celsius": 400, "log10_per_second": {"r²SCAN+rVV10": -1.9, "CCSD(T) on a cluster": -3.7, "HSE06-D3(BJ)": -2.6, "rev-vdW-DF2": -2.5, "RPBE": -6.6, "ωB97M-V": -3.3}, "spread_in_decades": 1.8}]}, {"of": "From the adsorbed complex over the saddle. The molecule can desorb instead, so this doesn't rank gases by how readily they react.", "rates": [{"celsius": 100, "log10_per_second": {"r²SCAN+rVV10": -0.1, "CCSD(T) on a cluster": -2.3, "HSE06-D3(BJ)": -1.1, "rev-vdW-DF2": -0.5, "RPBE": -4.7, "ωB97M-V": -1.9}, "spread_in_decades": 2.2}, {"celsius": 200, "log10_per_second": {"r²SCAN+rVV10": 2.3, "CCSD(T) on a cluster": 0.5, "HSE06-D3(BJ)": 1.5, "rev-vdW-DF2": 2.0, "RPBE": null, "ωB97M-V": 0.9}, "spread_in_decades": 1.8}, {"celsius": 300, "log10_per_second": {"r²SCAN+rVV10": 3.8, "CCSD(T) on a cluster": 2.4, "HSE06-D3(BJ)": 3.2, "rev-vdW-DF2": 3.5, "RPBE": null, "ωB97M-V": 2.6}, "spread_in_decades": 1.4}, {"celsius": 400, "log10_per_second": {"r²SCAN+rVV10": 4.9, "CCSD(T) on a cluster": 3.6, "HSE06-D3(BJ)": 4.3, "rev-vdW-DF2": 4.6, "RPBE": null, "ωB97M-V": 3.9}, "spread_in_decades": 1.3}]}, {"of": "Backwards from the path's end over the saddle. The molecule can desorb instead, so this doesn't rank gases by how readily they react.", "rates": [{"celsius": 100, "log10_per_second": {"r²SCAN+rVV10": 4.3, "CCSD(T) on a cluster": 1.9, "HSE06-D3(BJ)": 2.7, "rev-vdW-DF2": 3.9, "RPBE": null, "ωB97M-V": 2.3}, "spread_in_decades": 2.4}, {"celsius": 200, "log10_per_second": {"r²SCAN+rVV10": 5.8, "CCSD(T) on a cluster": 3.9, "HSE06-D3(BJ)": 4.5, "rev-vdW-DF2": 5.5, "RPBE": null, "ωB97M-V": 4.2}, "spread_in_decades": 1.9}, {"celsius": 300, "log10_per_second": {"r²SCAN+rVV10": 6.7, "CCSD(T) on a cluster": 5.2, "HSE06-D3(BJ)": 5.7, "rev-vdW-DF2": 6.5, "RPBE": null, "ωB97M-V": 5.4}, "spread_in_decades": 1.5}, {"celsius": 400, "log10_per_second": {"r²SCAN+rVV10": 7.4, "CCSD(T) on a cluster": 6.1, "HSE06-D3(BJ)": 6.5, "rev-vdW-DF2": 7.2, "RPBE": null, "ωB97M-V": 6.3}, "spread_in_decades": 1.3}]}]}, "states": {"about": "All of these are r²SCAN+rVV10's, unless a key names another method. An atom's number is its place in the cell, and a bonded neighbour is any atom within about 1.3 times the sum of the covalent radii, which at a saddle can be a mere contact. Energies count from the surface before the step, with any arriving gas far away. An imaginary wavenumber is from DFT's curvature along a direction that the optimiser's model gave, so its size is a lower limit. Stiff vibrations are the harmonic ones above 1300 cm⁻¹, of the atoms around the reacting bonds alone. A slab's gap and edges are those of the whole thin slab at its k-points, surface states and underside included, so they aren't the material's own. Where a molecule has no bound empty level, its LUMO is a state of its box. The dipole is the whole cell's, and is positive where its positive end is on top.", "in_order": [{"state": "the surface before the step", "is": "a minimum", "lengths_Å": {"H100–O109": 1.69, "O99–H100": 0.99, "Si101–O109": 1.66}, "bonded_neighbours_Å": {"O99": "H100 0.99, Si79 1.62", "H100": "O99 0.99", "Si101": "H102 1.48, O92 1.64, O109 1.66, C103 1.84", "O109": "C108 1.45, Si101 1.66"}, "bader_charges_e": {"O99": -1.51, "H100": 0.67, "Si101": 3.12, "O109": -1.41}, "gap_eV": {"r²SCAN+rVV10": 6.01, "HSE06-D3(BJ)": 7.05}, "band_edges_from_the_vacuum_eV": {"r²SCAN+rVV10": {"highest_filled": -7.84, "lowest_empty": -1.82}, "HSE06-D3(BJ)": {"highest_filled": -8.65, "lowest_empty": -1.59}}, "dipole_e_Å": -0.44}, {"state": "the arriving gas", "is": "a molecule of H₂O", "lengths_Å": {"O115–H116": 0.96}, "stiff_vibrations_per_cm": [1642, 3811, 3913], "bonded_neighbours_Å": {"O115": "H116 0.96, H117 0.96", "H116": "O115 0.96"}, "bader_charges_e": {"O115": -1.13, "H116": 0.57}, "homo_lumo_gap_eV": {"r²SCAN+rVV10": 7.22, "HSE06-D3(BJ)": 7.97}}, {"state": "the adsorbed complex", "is": "a minimum off the path, the lowest that was found with the gas whole, which may lie at another site", "energy_eV": -0.5, "lengths_Å": {"O115–H116": 0.98, "O115–H100": 1.58, "H116–O109": 1.73}, "bonded_neighbours_Å": {"H100": "O99 1.00", "O109": "C108 1.44, Si101 1.65", "O115": "H117 0.96, H116 0.98", "H116": "O115 0.98"}, "bader_charges_e": {"H100": 0.67, "O109": -1.41, "O115": -1.21, "H116": 0.64, "sum over the atoms from the gas": 0.02}, "gap_eV": {"r²SCAN+rVV10": 5.8, "HSE06-D3(BJ)": 6.79}, "dipole_e_Å": -0.45}, {"state": "the path's start", "is": "a minimum", "energy_eV": -0.39, "lengths_Å": {"Si101–O115": 4.48, "H116–O99": 1.84, "H100–O109": 1.84, "O115–H116": 0.97, "O99–H100": 0.98, "Si101–O109": 1.66}}, {"state": "the saddle", "is": "a saddle", "energy_eV": 0.43, "lengths_Å": {"Si101–O115": 1.83, "H116–O99": 1.49, "H100–O109": 1.26, "O115–H116": 1.03, "O99–H100": 1.15, "Si101–O109": 1.84}, "angles_deg": {"H116–O115–Si101": 118, "O109–Si101–O115": 81, "O115–H116–O99": 157, "H100–O99–H116": 78, "O99–H100–O109": 161, "Si101–O109–H100": 116}, "imaginary_wavenumber_per_cm": 332, "bonded_neighbours_Å": {"O99": "H100 1.15, Si79 1.59", "H100": "O99 1.15", "Si101": "H102 1.49, O92 1.73, O115 1.83, O109 1.84, C103 1.85", "O109": "C108 1.43, Si101 1.84", "O115": "H117 0.98, H116 1.03, Si101 1.83", "H116": "O115 1.03"}, "bader_charges_e": {"O99": -1.53, "H100": 0.65, "Si101": 3.13, "O109": -1.33, "O115": -1.38, "H116": 0.67}, "gap_eV": {"r²SCAN+rVV10": 5.12, "HSE06-D3(BJ)": 6.09}, "dipole_e_Å": -0.32}, {"state": "the path's end", "is": "a minimum", "energy_eV": -0.2, "lengths_Å": {"Si101–O115": 1.66, "H116–O99": 0.99, "H100–O109": 0.97, "O115–H116": 1.65, "O99–H100": 1.95, "Si101–O109": 3.41}, "bonded_neighbours_Å": {"O99": "H116 0.99, Si79 1.60", "H100": "O109 0.97", "Si101": "H102 1.48, O92 1.65, O115 1.66, C103 1.83", "O109": "H100 0.97, C108 1.42", "O115": "H117 0.97, Si101 1.66", "H116": "O99 0.99"}, "bader_charges_e": {"O99": -1.51, "H100": 0.6, "Si101": 3.12, "O109": -1.16, "O115": -1.47, "H116": 0.67}, "gap_eV": {"r²SCAN+rVV10": 4.58, "HSE06-D3(BJ)": 5.7}, "dipole_e_Å": -0.61}, {"state": "the surface after the step", "is": "a minimum", "lengths_Å": {"Si101–O115": 1.65, "H116–O99": 0.98, "O115–H116": 1.75}, "stiff_vibrations_per_cm": [1447, 1451, 2273, 3023, 3102, 3115, 3444, 3505], "bonded_neighbours_Å": {"O99": "H116 0.98, Si79 1.60", "Si101": "H102 1.47, O92 1.65, O115 1.65, C103 1.85", "O115": "H117 0.98, Si101 1.65", "H116": "O99 0.98"}, "bader_charges_e": {"O99": -1.5, "Si101": 3.12, "O115": -1.48, "H116": 0.66}, "gap_eV": {"r²SCAN+rVV10": 6.07, "HSE06-D3(BJ)": 6.99}, "band_edges_from_the_vacuum_eV": {"r²SCAN+rVV10": {"highest_filled": -7.72, "lowest_empty": -1.65}, "HSE06-D3(BJ)": {"highest_filled": -8.43, "lowest_empty": -1.44}}, "dipole_e_Å": -0.29}, {"state": "the leaving gas", "is": "a molecule of C₂H₆O", "lengths_Å": {"H100–O109": 0.96}, "stiff_vibrations_per_cm": [1435, 1520, 2968, 2995, 3829], "bonded_neighbours_Å": {"H100": "O109 0.96", "O109": "H100 0.96, C108 1.43"}, "bader_charges_e": {"H100": 0.56, "O109": -1.11}, "homo_lumo_gap_eV": {"r²SCAN+rVV10": 6.34, "HSE06-D3(BJ)": 6.95}}]}, "structures": {"about": "Positions in Å of the reacting groups and the atoms that hold them, with the vacuum along +z. The slab is periodic in its plane, so two bonded atoms may be printed a cell apart. The minima and saddles are r²SCAN+rVV10's.", "the path's start": "Si79 11.28 6.42 14.86; O92 11.17 1.06 15.80; O99 11.44 5.08 15.76; H100 12.09 4.37 15.56; Si101 12.68 1.44 16.28; H102 13.61 0.38 15.81; C103 12.69 1.63 18.11; C107 14.83 4.51 16.10; C108 14.55 3.14 15.52; O109 13.13 2.85 15.53; H110 15.90 4.70 16.10; H111 14.46 4.59 17.12; H112 14.36 5.29 15.50; H113 14.89 3.07 14.49; H114 15.09 2.38 16.09; O115 9.52 4.32 17.61; H116 10.32 4.43 17.07; H117 9.20 3.43 17.45", "the saddle": "Si79 11.24 6.57 14.92; O92 11.06 0.83 15.83; O99 11.41 5.38 15.96; H100 12.31 4.71 16.18; Si101 12.18 2.07 16.29; H102 12.98 1.91 15.04; C103 12.79 1.28 17.85; C107 14.97 5.08 16.68; C108 14.38 3.78 16.16; O109 13.00 3.70 16.52; H110 16.01 5.16 16.38; H111 14.90 5.12 17.77; H112 14.44 5.94 16.27; H113 14.48 3.71 15.07; H114 14.90 2.92 16.59; O115 10.71 3.10 16.60; H116 10.76 4.10 16.36; H117 9.81 2.74 16.43", "the path's end": "Si79 11.30 6.49 14.92; O92 11.17 0.68 15.77; O99 11.86 5.39 15.94; H100 13.55 4.94 16.81; Si101 11.91 1.96 16.51; H102 12.91 2.50 15.56; C103 12.62 1.40 18.11; C107 16.19 5.28 15.95; C108 15.16 4.16 16.06; O109 14.25 4.36 17.13; H110 16.87 5.08 15.11; H111 16.75 5.36 16.88; H112 15.71 6.24 15.76; H113 14.62 4.05 15.11; H114 15.67 3.21 16.26; O115 10.76 3.14 16.69; H116 11.33 4.60 16.20; H117 9.82 2.90 16.65"}, "run_times": ["search for the lowest product with the learned potential PET-MAD and D3(BJ), 2 runs (117 to 123 atoms): 561 to 684 s each on 16 vCPUs (AMD EPYC).", "first guesses at the step's saddles with the learned potential PET-MAD and D3(BJ), 2 runs (117 to 123 atoms): 675 to 694 s each on 16 vCPUs (AMD EPYC).", "relaxations with a learned potential, and not DFT, 3 runs (108 to 117 atoms): 15 to 52 s each on one shared H100.", "checks of the proposed structures with the learned potential PET-MAD and D3(BJ), 3 runs (117 to 123 atoms): 58 to 240 s each on 8 vCPUs (AMD EPYC, Intel Xeon).", "r²SCAN+rVV10 relaxation in our DFT code, with the learned potential PET-MAD choosing the steps, 15 runs (101 to 117 atoms): 35 to 164 s each on 16 vCPUs (AMD EPYC, Intel Xeon).", "r²SCAN+rVV10 single point in our DFT code, with a search for lower electronic states, 18 runs (101 to 117 atoms): 40 to 315 s each on 16 vCPUs (AMD EPYC, Intel Xeon, Intel Xeon 6975P-C).", "r²SCAN+rVV10 relaxation of a molecule in our DFT code, with the learned potential PET-MAD choosing the steps, 4 runs (3 to 22 atoms): 12 to 34 s each on 8 vCPUs (AMD EPYC).", "r²SCAN+rVV10 single point of a molecule in our DFT code, with a search for lower electronic states, 4 runs (3 to 22 atoms): 15 to 39 s each on 8 vCPUs (AMD EPYC).", "search for the step's paths with the learned potential PET-MAD and D3(BJ) (117 atoms): 4,357 s on 16 vCPUs (AMD EPYC).", "searches for saddles and their ends with a learned potential, and not DFT, 3 runs (117 atoms): 51 to 216 s each on one shared H100.", "turning groups about their bonds, with no energies: 3 s on 4 vCPUs (AMD EPYC).", "r²SCAN+rVV10 search for saddles and their ends in our DFT code, with the learned potential PET-MAD choosing the steps (117 atoms): 986 s on 16 vCPUs (AMD EPYC).", "rev-vdW-DF2 single point in our DFT code, with a search for lower electronic states, 2 runs (108 to 114 atoms): 32 to 133 s each on 16 vCPUs (AMD EPYC, Intel Xeon).", "RPBE single point in our DFT code, with a search for lower electronic states, 2 runs (108 to 114 atoms): 39 to 44 s each on 16 vCPUs (Intel Xeon).", "HSE06-D3(BJ) single point in our DFT code, with a search for lower electronic states, 2 runs (108 to 114 atoms): 13 to 22 s each on one H100.", "ωB97M-V single point in our DFT code, with a search for lower electronic states, 2 runs (108 to 114 atoms): 24 to 29 s each on one H100.", "rev-vdW-DF2 single point of a molecule in our DFT code, with a search for lower electronic states, 2 runs (3 to 9 atoms): 11 to 13 s each on 8 vCPUs (AMD EPYC).", "RPBE single point of a molecule in our DFT code, with a search for lower electronic states, 2 runs (3 to 9 atoms): 6 to 8 s each on 8 vCPUs (AMD EPYC).", "HSE06-D3(BJ) single point of a molecule in our DFT code, with a search for lower electronic states, 2 runs (3 to 9 atoms): 12 to 15 s each on 8 vCPUs (AMD EPYC).", "ωB97M-V single point of a molecule in our DFT code, with a search for lower electronic states, 2 runs (3 to 9 atoms): 34 to 40 s each on 8 vCPUs (AMD EPYC).", "rev-vdW-DF2 single points on 4 structures in our DFT code, with a search for lower electronic states (117 atoms): 253 s on 16 vCPUs (AMD EPYC).", "RPBE single points on 4 structures in our DFT code, with a search for lower electronic states (117 atoms): 112 s on 16 vCPUs (AMD EPYC).", "HSE06-D3(BJ) single points on 4 structures in our DFT code, with a search for lower electronic states (117 atoms): 97 s on one H100.", "ωB97M-V single points on 4 structures in our DFT code, with a search for lower electronic states (117 atoms): 95 s on one H100.", "r²SCAN+rVV10 force constants by finite differences in our DFT code, 5 runs (108 to 117 atoms): 617 to 1,011 s each on 16 vCPUs (AMD EPYC).", "r²SCAN+rVV10 force constants by finite differences in our DFT code, 2 runs (3 to 9 atoms): 35 to 130 s each on 8 vCPUs (AMD EPYC, AMD EPYC 9755).", "single points of a molecule or a capped cluster in HSE06-D3(BJ), ωB97M-V, r²SCAN+rVV10, in a triple-zeta basis, in our DFT code, 7 runs (3 to 25 atoms): 4 to 19 s each on 8 vCPUs (AMD EPYC).", "CCSD(T) of a molecule or a capped cluster in a triple-zeta basis, with MP2 in a quadruple-zeta one, in our DFT code, 5 runs (16 to 25 atoms): 42 to 448 s each on 16 vCPUs (AMD EPYC, Intel Xeon).", "CCSD(T) of a molecule or a capped cluster in a triple-zeta basis, with MP2 in a quadruple-zeta one, in our DFT code, 2 runs (3 to 9 atoms): 4 to 11 s each on 8 vCPUs (AMD EPYC)."]}